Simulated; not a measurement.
{"formula": "Mg5Ag", "space_group": "P4/mmm", "property": "orbital make-up of the electronic states", "method": {"name": "r²SCAN, with Löwdin's projections of the states", "program": "our DFT code", "known_error": "In our tests on 61 crystals, our DFT code and VASP agreed within 0.05 eV on a centre and 1 point on a share nine times in ten, but another choice of orbitals often changes a share by 10 to 60% of itself, and typically moves a centre by 0.1 eV, or by 0.3 for an early metal's d and 0.7 for a metal's p."}, "notes": ["Our DFT code projects the states on free atoms' orbitals, made orthogonal by Löwdin's method, and our own script averages over energy, so counts and shares are approximate.", "A shell's centre is the mean energy of the middle 80% of its filled states, over all its element's atoms, and its marks are the means around their 10% and 90% points. Its count includes its share of the bonds, so a formally empty shell has one too.", "Energies are from the Fermi level, and states are counted down to −12 eV. A shell may have gaps between its marks, so its centre is a mean and needn't be a level. Weight in a distant band can pull a mark far out, and the centre too.", "Densities of states are of both spins, and are converged to about 5%, except beside narrow peaks and in dips. Those at the Fermi level are averaged over about 0.1 eV, so beside a steep edge they take in its tail."], "caution": "Some of these results are doubtful; see the notes after them.", "values": {"filled_shells": {"Ag 4d": {"electrons_per_atom": 9.9, "centre_eV": -5.53, "lower_mark_eV": -6.0, "upper_mark_eV": -4.9}}, "states_at_the_fermi_level_per_eV_per_atom": 0.34, "mean_states_per_eV_per_atom_in_ranges_from_the_fermi_level": {"−1.5 to 0 eV": 0.33, "−0.3 to 0 eV": 0.34, "0 to 0.3 eV": 0.34, "0 to 1.5 eV": 0.39}, "shares_at_the_fermi_level_percent": {"Ag 4d": 1, "the rest": 99}, "states_at_the_fermi_level_per_eV_per_atom_of_its_element": {"Ag 4d": 0.029}}, "structure": {"cell": {"a": 3.346, "c": 11.26}, "sites": [["Mg", "1a", 0, 0, 0], ["Mg", "2g", 0, 0, 0.3588], ["Mg", "2h", 0.5, 0.5, 0.1781], ["Ag", "1d", 0.5, 0.5, 0.5]], "relaxed_in": "r²SCAN", "starting_structure": "a calculated one from the Alexandria database"}, "ground_state": {"method": "r²SCAN", "program": "our DFT code", "energy_above_hull_meV_per_atom": 33, "magnetic_order": "none"}, "notes_on_the_results": {"notes": ["Within 1.5 eV of the Fermi level the density of states, per eV and atom and averaged over about 0.1 eV, is highest (0.44) at +0.80 eV. Within 1.5 eV of the Fermi level it is lowest (0.30) at −0.55 eV.", "The rest of the states lies in shells that aren't named, such as most elements' outer s, or in no orbital, as between the atoms. At the Fermi level it is so large that the named shells are a poor description. Most metals' empty p shells aren't projected on, so their neighbours' counts and shares take in part of that weight."]}, "run_times": {"this_property": ["Our DFT code, r²SCAN single point with density of states (6 atoms, 484 k-points, 2,400-point k-mesh for the density of states): 40 s on 4 vCPUs (Intel Xeon)."]}}